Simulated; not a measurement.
{"formula": "NiCoP2S6", "space_group": "C2", "property": "magnetic ordering temperature, exchange couplings and magnons", "method": {"name": "r²SCAN linear response, with a classical Monte Carlo", "program": "The DFT code and UppASD 6.0.2"}, "notes": ["These values belong to the calculated collinear order, which may well not be the real one, and another order would have others.", "The spins are turned slightly, with all the electrons free to relax, and the energy is mapped on E = −Σ J e·e over pairs of unit vectors, so a positive J favours parallel spins.", "The model leaves out anisotropy, which can hold a collinear order against a small gain.", "The Curie–Weiss temperature is much rougher than an ordering temperature, and can have the wrong sign where couplings compete.", "A coupling's neighbours are the number of such pairs that an atom of its first site has, on average.", "An element's sites are numbered as they come in the structure.", "The remaining notes are on the crystal's structure and ground state.", "Without a U, the gap in r²SCAN+rVV10 of a compound with moments on an open d shell can be several times too narrow.", "r²SCAN+rVV10 can choose the wrong magnetic order, or give one to a crystal that really has none."], "caution": "Some of these results are doubtful; see the notes after them.", "structure": {"cell": {"a": 5.844, "b": 10.13, "c": 6.621, "beta": 107.02}, "sites": [["Ni", "2a", 0, 0, 0], ["Co", "2a", 0, 0.3334, 0], ["P", "4c", 0.0579, 0.6665, 0.1712], ["S", "4c", 0.2405, 0.164, 0.2414], ["S", "4c", 0.2544, 0.4977, 0.241], ["S", "4c", 0.253, 0.3378, 0.7584]], "relaxed_in": "r²SCAN+rVV10", "starting_structure": "a calculated one from the Alexandria database"}, "values": {"neel_temperature_K": null, "mean_field_temperature_K": null, "curie_weiss_temperature_K": -140, "model_keeps_the_order": false, "magnon_bandwidth_meV": null, "mean_spins_with_what_they_induce_μB": {"Ni": 1.91, "Co": 2.91}, "chief_couplings": [{"pair": "Ni–Co", "distance_Å": 3.38, "neighbours": 3, "spins": "33% opposed", "J_meV": 2.2}, {"pair": "Ni–Co", "distance_Å": 6.75, "neighbours": 3, "spins": "opposed", "J_meV": -14.8}, {"pair": "Ni–Co", "distance_Å": 7.43, "neighbours": 2, "spins": "opposed", "J_meV": -0.7}, {"pair": "Ni–Ni", "distance_Å": 5.85, "neighbours": 6, "spins": "67% opposed", "J_meV": 1.0}, {"pair": "Ni–Ni", "distance_Å": 7.44, "neighbours": 2, "spins": "parallel", "J_meV": -0.8}, {"pair": "Co–Co", "distance_Å": 5.85, "neighbours": 6, "spins": "67% opposed", "J_meV": 0.42}]}, "ground_state": {"method": "r²SCAN+rVV10", "program": "dft", "energy_above_hull_meV_per_atom": 26, "magnetic_order": "antiferromagnetic"}, "notes_on_the_results": {"notes": ["In this calculation it is an insulator. The moments on S2 (0.11 μB) and S3 (0.11 μB) count as induced, and not as spins. Induced moments are by Hirshfeld's partitioning.", "All of one atom's couplings add up to: Ni +45.8, Co +45.9 meV. In such a sum each counts as positive where it favours this order. The model fades them out between 7 and 14 Å, and each sum is of the faded ones, though the chief couplings are given whole. In the model, parallel spins lie 42 meV per spin above this order, with the structure held.", "Cooled in UppASD, the model ends in a spiral or canted state, 0.06 meV per spin below this order. That gain is 0.3% of the cooled state's energy. In that state the Ni–Co pairs at 3.38 Å that are opposed in this order have a mean cosine of +1.00, and the Ni–Co pairs at 3.38 Å that are parallel in this order have a mean cosine of 0.00.", "In a classical Monte Carlo (UppASD) the cooled state orders at 87 K, against 178 K in mean field. Since that state isn't the collinear order that was calculated, neither of its temperatures is given as a value. Couplings from small turns may not hold so far from the calculated order, so they suggest only that turning some spins would lower it. In one direction its order has next to no stiffness, since its layers or chains are hardly coupled or since couplings cancel, and a lone layer or chain of such spins never quite orders. So the Monte Carlo's figure is only an estimate: the temperature at which the order spreads across the finite sample that was simulated, or across one of its layers. Whether and where the real crystal orders would depend on its anisotropy and on quantum fluctuations, which are left out.", "The response is on a k-mesh of 48 points, with a smearing of 0.05 eV.", "With the same couplings, quantum spins that all had one S would have mean-field and Curie–Weiss temperatures (S + 1)/S times as large as these classical ones. But the model's moments differ in size, and if the real spins do too, no such factor holds.", "For Cr, Mn, Fe and Ni, r²SCAN's couplings are usually too strong (judging by Alaei et al., arXiv:2504.15764). Classical spins order too low, which partly hides that in the temperature."]}, "run_times": {"this_property": ["r²SCAN single point (20 atoms, 48 k-points, spin-polarised, light settings): 10 s on 16 vCPUs (AMD EPYC).", "r²SCAN single point with exchange couplings (20 atoms, 48 k-points, spin-polarised): 16 min on 16 vCPUs (Intel Xeon).", "UppASD, classical Heisenberg Monte Carlo temperature scan with the model's ground state (4 spins and 238 couplings per cell, supercells of some thousands of spins): 4.3 min on 2 vCPUs (AMD EPYC).", "Together these used 4.4 vCPU-hours."]}}